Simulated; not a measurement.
{"formula": "HfZrS", "space_group": "P3m1", "property": "plasma frequency and Fermi velocity", "method": {"name": "r²SCAN", "program": "The DFT code and BoltzTraP2 26.3.1", "known_error": "In our tests on 28 metals, its plasma frequencies missed the measured ones by 13% in the median and were mostly too high, most of all in the magnets Fe and FeSn, at 1.7 and 2.6 times the measured."}, "notes": ["BoltzTraP2 interpolated the bands from 348 irreducible k-points. The sums over the Fermi surface are at 300 K, without spin–orbit coupling. The plasma frequency is Drude's, unscreened. All electrons are taken to have one mean free path λ, which isn't calculated. Correlations that make electrons heavier are left out."], "values": {"plasma_frequency_eV": 3.2, "rms_fermi_velocity_1e5_m_per_s": 5.39, "resistivity_times_mean_free_path_1e-16_ohm_m2": 27.9, "lowest_plasma_frequency_eV": 2.72, "highest_plasma_frequency_eV": 3.99, "resistivity_times_mean_free_path_along_best_axis_1e-16_ohm_m2": 20.3, "resistivity_times_mean_free_path_along_worst_axis_1e-16_ohm_m2": 34.4}, "structure": {"cell": {"a": 3.475, "c": 5.682}, "sites": [["Hf", "1a", 0, 0, 0], ["Zr", "1b", "1/3", "2/3", 0.4222], ["S", "1c", "2/3", "1/3", 0.7144]], "relaxed_in": "r²SCAN", "starting_structure": "a calculated one from the Alexandria database"}, "ground_state": {"method": "r²SCAN", "program": "dft", "energy_above_hull_meV_per_atom": 47, "magnetic_order": "none"}, "notes_on_the_results": {"notes": ["The plasma frequency is 2.72 eV in the ab plane and 3.99 along c, with a root mean square of 3.20. On their own k-mesh, these sums have 0.27 states per eV and atom at the Fermi level.", "The resistivity times λ is 34.4 × 10⁻¹⁶ Ω m² in the ab plane and 20.3 along c, with a harmonic mean of 27.9."]}, "run_times": {"this_property": ["r²SCAN single point with band energies, 3 runs (3 atoms, 847 k-points): from 7 s (bands at 147 k-points) to 21 s (bands at 320 k-points) on 4 vCPUs (AMD EPYC), summing to 36 s.", "BoltzTraP2, band interpolation and Boltzmann transport, 2 runs (3 atoms, 4 bands): 6 s (147 irreducible k-points) and 6 s (348 irreducible k-points) on 4 vCPUs (Intel Xeon).", "Together these used 3.2 vCPU-minutes."]}}